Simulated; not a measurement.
{"material": "amorphous SiO₂/largely crystalline HfO₂ with an oxide layer of 75% Dy and 25% Tl", "family": "dipole layers between amorphous silica and largely crystalline hafnia", "design": {"dopant": "Tl", "codopant": "Dy", "share": 75}, "added_cations_1e14_per_cm2": {"Dy": 5.44, "Tl": 1.81}, "method": "Learned potentials made this structure. NEP89 quenched the two films, and PET-MAD relaxed them, and then, with every mass set to 25 u, melted the middle of the stack at 5000 K, held it at 3200 K for 4.5 ps, cooled it to 1400 K in 9 ps and then to 100 K, and relaxed it. r²SCAN in our DFT code at 500 eV (PAW, Γ point, dipole correction) then relaxed it for up to 12 steps, towards 0.12 eV/Å. Atoms tagged 0 stayed where the potentials put them, and those tagged 2 moved as one body. The undoped stacks' and crystalline oxides' values were calculated beforehand in our DFT code, with the same PAW files. A threshold shift is the vacuum step of a blank, which is the same stack with a layer of HfO₂, less this stack's. The learned potential is poor for open 4f shells, so it melted Y in place of Dy, and only the DFT relaxation tells the two apart. There Dy is trivalent, with its 4f electrons held in the core, so their levels are left out of the gap.", "check_against_measurements": "This method missed its check: for six elements, differences between mean shifts were 0.32 V off, where 0.25 was allowed and predicting no change gives 0.44. That supports a large change's direction, and not its size. The other quantities are unchecked. Measured with Dy alone, in other stacks: about −0.25 V from a 1 nm cap, of which an unknown share reached the interface (Van Elshocht et al., Journal of Vacuum Science and Technology B 27, 209, 2009). No measured shift was compared for Tl.", "limits": "There is no silicon channel, gate metal or fixed charge, and the layer was put at the interface by hand. The potentials have no explicit long-range electrostatics. PET-MAD's energies favour large dipoles more than r²SCAN's do, so it probably exaggerates differences between layers. The slab's free faces can set its gap. The melt's height is fixed by an assumed volume for each oxide, which the added thickness mostly repeats.", "note": "This is one small glass. Its step scatters from glass to glass by 0.6 to 1.2 V, depending on the layer, so only the mean of many is a prediction. A state's shares are as our DFT code divides it among the atoms, and another division would give other shares.", "caution": "Some of these results are doubtful; see the notes after them.", "zero_of_the_shifts": "The blank only adds HfO₂ to HfO₂, which should shift nothing, yet its vacuum step lies 0.26 ± 0.05 V from that of the stack with no layer, for an unknown cause. So the zero of these shifts is unsure by about that much, and those from the blank were mostly more negative than the measured ones.", "threshold_shift_of_all_cells_V": {"mean": -0.504, "standard_error": 0.078, "cells": 124, "mean_from_the_stack_with_no_layer": -0.222}, "r2SCAN": {"vacuum_step_hafnia_less_silica_eV": -0.739, "slab_gap_eV": 3.517, "highest_filled_state_shares": {"Si": 0.0, "O": 0.71, "Hf": 0.01, "Dy": 0.04, "Tl": 0.23}, "lowest_empty_state_shares": {"Si": 0.0, "O": 0.39, "Hf": 0.61, "Dy": 0.0, "Tl": 0.0}, "threshold_shift_V": -0.528, "largest_force_left_eV_per_angstrom": 0.086, "dopants": {"Dy": {"effective_coordination_number": 5.29, "oxygen_bond_angstrom": 2.247, "share_of_its_oxygens_on_Si": 0.24, "share_of_its_oxygens_on_Hf": 0.8}, "Tl": {"effective_coordination_number": 4.43, "oxygen_bond_angstrom": 2.792, "share_of_its_oxygens_on_Si": 0.5, "share_of_its_oxygens_on_Hf": 0.6}}, "Si_O_Si_bridges": 44, "oxygens_on_one_Si": 8, "O_O_bonds": 0}, "structure_from_the_learned_potentials": {"cell_angstrom": [10.5, 10.5, 29.0], "elements": "Si O Si O O O O O O Si O O Si O O O Si O O O Si O O O Si O O O O O Si O Si Si Si Si Si Si O O O O O Si Si O O O Si O O Si O Si Si O O Si O Si O O O O Si O O O O O Si O O O O Hf O O O O Hf O O Hf O Hf Hf O O O O O Hf O Hf O Hf O Hf Hf Hf O Hf O Hf O Hf O Hf O O Hf O O Hf O Hf O O O O O O Hf Hf Hf Hf O O O O Hf O O O O O O O O O Hf O O O O O Dy O O Dy Tl Tl Dy O O O Dy Dy Dy O O", "tags": "110101100111101110000000111110101111000111001001001010011001101110010001122221121222121211112112111212122211222112112211121112211222222211112212111111111111111111", "positions_angstrom": [[10.055, 4.61, 16.433], [8.036, 10.077, 14.574], [9.562, 9.841, 6.381], [0.626, 8.746, 12.161], [8.583, 8.67, 5.773], [5.831, 4.575, 14.512], [9.118, 10.272, 12.037], [3.155, 3.699, 7.936], [9.185, 4.072, 5.677], [4.319, 4.163, 10.657], [4.684, 9.244, 9.832], [9.983, 1.114, 14.335], [7.902, 8.228, 9.51], [2.905, 9.26, 7.669], [2.192, 9.059, 10.219], [5.499, 3.594, 9.628], [3.252, 9.709, 9.195], [1.441, 1.63, 7.372], [7.373, 2.01, 5.856], [2.531, 6.176, 7.386], [7.741, 3.559, 6.308], [5.068, 5.57, 7.666], [2.299, 7.861, 5.446], [6.284, 1.317, 8.128], [8.787, 0.466, 13.459], [1.378, 2.683, 9.676], [9.45, 8.47, 10.007], [4.645, 5.078, 11.984], [5.779, 0.496, 11.671], [8.574, 0.166, 7.398], [5.817, 9.527, 10.954], [7.752, 3.458, 7.963], [2.009, 9.525, 11.781], [6.712, 2.672, 8.995], [5.894, 4.622, 12.924], [6.765, 1.8, 11.788], [7.122, 0.737, 6.871], [2.515, 6.272, 5.769], [0.587, 4.054, 7.392], [1.877, 0.714, 11.634], [5.978, 3.09, 12.363], [3.521, 5.327, 9.821], [2.121, 0.061, 5.468], [1.067, 1.28, 5.803], [7.228, 7.149, 11.915], [4.037, 5.784, 5.292], [10.129, 0.573, 5.469], [3.23, 0.832, 9.39], [3.575, 5.255, 8.221], [0.416, 9.106, 6.893], [0.774, 3.543, 16.083], [7.108, 8.424, 6.472], [7.362, 6.915, 10.309], [5.492, 5.781, 6.106], [1.964, 9.177, 6.343], [7.19, 9.549, 10.11], [5.988, 8.273, 12.056], [1.657, 3.068, 8.108], [7.347, 8.009, 8.032], [2.455, 1.744, 10.498], [6.092, 7.522, 15.017], [6.373, 9.893, 6.313], [3.102, 9.101, 12.858], [3.445, 2.874, 11.129], [9.618, 8.79, 11.622], [0.985, 2.749, 5.094], [1.237, 5.369, 5.221], [7.448, 2.152, 10.356], [6.233, 7.219, 5.84], [6.572, 4.59, 5.78], [0.334, 4.105, 5.791], [9.496, 3.953, 17.881], [8.039, 9.507, 17.093], [2.346, 8.191, 22.085], [0.583, 3.257, 23.901], [4.095, 7.077, 22.372], [5.84, 5.671, 21.886], [2.203, 4.014, 18.335], [2.357, 1.486, 18.285], [7.599, 0.45, 23.837], [5.796, 0.252, 19.73], [4.091, 3.261, 23.899], [0.589, 0.448, 23.843], [4.089, 1.826, 22.374], [7.761, 1.905, 16.37], [0.595, 7.074, 22.379], [0.644, 2.699, 18.662], [7.587, 3.26, 23.896], [4.31, 4.283, 19.691], [8.873, 4.809, 15.394], [0.542, 4.01, 20.105], [0.518, 5.902, 16.705], [9.337, 4.41, 23.474], [5.052, 0.726, 15.124], [5.915, 5.532, 19.731], [2.333, 0.414, 21.889], [9.198, 0.178, 19.84], [2.824, 6.429, 17.879], [7.618, 2.758, 18.233], [2.337, 4.409, 23.474], [2.489, 0.132, 19.808], [5.839, 2.942, 22.079], [4.04, 8.139, 18.306], [4.087, 5.701, 23.84], [0.585, 1.824, 22.372], [4.101, 8.509, 23.9], [7.584, 8.213, 18.621], [0.759, 6.722, 20.009], [5.84, 4.411, 23.468], [7.594, 8.51, 23.898], [5.845, 8.194, 22.077], [2.432, 4.95, 16.389], [6.413, 4.118, 17.326], [9.338, 5.67, 21.893], [2.362, 5.516, 19.762], [7.858, 1.711, 12.969], [9.348, 9.662, 23.47], [9.348, 8.192, 22.085], [2.957, 5.912, 14.822], [5.902, 6.827, 18.136], [7.609, 1.604, 20.077], [0.6, 8.507, 23.906], [7.461, 4.258, 19.714], [3.98, 2.795, 18.414], [9.251, 0.318, 16.203], [7.59, 1.826, 22.368], [5.848, 9.659, 23.469], [7.527, 6.874, 20.271], [5.783, 9.365, 18.15], [5.842, 0.417, 21.886], [7.586, 5.702, 23.846], [7.595, 7.077, 22.373], [4.092, 0.45, 23.842], [2.336, 2.938, 22.088], [9.343, 0.417, 21.882], [2.331, 5.666, 21.89], [0.596, 1.207, 20.199], [2.166, 9.058, 18.635], [4.039, 6.808, 20.191], [9.526, 1.356, 18.159], [0.589, 5.699, 23.851], [2.346, 9.66, 23.474], [3.846, 3.401, 16.476], [9.337, 2.944, 22.08], [5.723, 1.705, 18.202], [7.439, 9.618, 20.118], [7.062, 5.702, 12.591], [0.476, 7.961, 17.702], [9.644, 8.918, 19.15], [4.061, 1.556, 20.227], [9.334, 5.492, 19.664], [10.276, 3.487, 13.416], [2.506, 0.517, 15.222], [4.009, 7.655, 14.327], [3.938, 8.602, 16.325], [8.674, 6.73, 17.751], [0.295, 9.656, 16.418], [6.137, 9.578, 15.871], [5.806, 2.617, 15.58], [7.034, 5.886, 16.122], [4.181, 9.533, 19.983], [8.65, 7.745, 12.424]]}, "structure_after_r2SCAN": {"cell_angstrom": [10.5, 10.5, 29.0], "elements": "Si O Si O O O O O O Si O O Si O O O Si O O O Si O O O Si O O O O O Si O Si Si Si Si Si Si O O O O O Si Si O O O Si O O Si O Si Si O O Si O Si O O O O Si O O O O O Si O O O O Hf O O O O Hf O O Hf O Hf Hf O O O O O Hf O Hf O Hf O Hf Hf Hf O Hf O Hf O Hf O Hf O O Hf O O Hf O Hf O O O O O O Hf Hf Hf Hf O O O O Hf O O O O O O O O O Hf O O O O O Dy O O Dy Tl Tl Dy O O O Dy Dy Dy O O", "tags": "110101100111101110000000111110101111000111001001001010011001101110010001122221121222121211112112111212122211222112112211121112211222222211112212111111111111111111", "positions_angstrom": [[10.17, 4.561, 16.267], [8.142, 10.015, 14.434], [9.562, 9.841, 6.381], [0.672, 8.719, 12.131], [8.583, 8.67, 5.773], [5.89, 4.585, 14.464], [9.209, 10.293, 11.916], [3.155, 3.699, 7.936], [9.185, 4.072, 5.677], [4.331, 4.16, 10.643], [4.724, 9.262, 9.787], [10.088, 1.067, 14.228], [7.936, 8.222, 9.494], [2.905, 9.26, 7.669], [2.226, 9.063, 10.199], [5.5, 3.585, 9.612], [3.28, 9.723, 9.181], [1.441, 1.63, 7.372], [7.373, 2.01, 5.856], [2.531, 6.176, 7.386], [7.741, 3.559, 6.308], [5.068, 5.57, 7.666], [2.299, 7.861, 5.446], [6.284, 1.317, 8.128], [8.878, 0.451, 13.355], [1.386, 2.683, 9.673], [9.495, 8.448, 9.951], [4.705, 5.073, 11.949], [5.812, 0.497, 11.638], [8.574, 0.166, 7.398], [5.85, 9.529, 10.92], [7.752, 3.458, 7.963], [2.04, 9.526, 11.757], [6.717, 2.669, 8.99], [5.955, 4.622, 12.884], [6.806, 1.79, 11.766], [7.122, 0.737, 6.871], [2.515, 6.272, 5.769], [0.587, 4.054, 7.392], [1.887, 0.71, 11.61], [6.026, 3.075, 12.364], [3.521, 5.325, 9.818], [2.121, 0.061, 5.468], [1.067, 1.28, 5.803], [7.265, 7.155, 11.892], [4.037, 5.784, 5.292], [10.129, 0.573, 5.469], [3.246, 0.845, 9.373], [3.575, 5.255, 8.221], [0.416, 9.106, 6.893], [0.89, 3.52, 15.836], [7.108, 8.424, 6.472], [7.393, 6.913, 10.288], [5.492, 5.781, 6.106], [1.964, 9.177, 6.343], [7.232, 9.546, 10.093], [6.01, 8.266, 12.012], [1.657, 3.068, 8.108], [7.347, 8.009, 8.032], [2.47, 1.747, 10.487], [6.19, 7.493, 14.866], [6.373, 9.893, 6.313], [3.166, 9.122, 12.804], [3.458, 2.875, 11.125], [9.676, 8.786, 11.562], [0.985, 2.749, 5.094], [1.237, 5.369, 5.221], [7.475, 2.158, 10.333], [6.233, 7.219, 5.84], [6.572, 4.59, 5.78], [0.334, 4.105, 5.791], [9.626, 3.868, 17.701], [8.161, 9.413, 16.937], [2.448, 8.09, 21.918], [0.685, 3.157, 23.733], [4.197, 6.977, 22.205], [5.943, 5.57, 21.719], [2.292, 3.93, 18.176], [2.451, 1.398, 18.118], [7.701, 0.35, 23.67], [5.897, 0.177, 19.561], [4.193, 3.161, 23.731], [0.692, 0.348, 23.676], [4.191, 1.726, 22.206], [7.854, 1.82, 16.217], [0.697, 6.974, 22.211], [0.741, 2.616, 18.523], [7.689, 3.16, 23.729], [4.416, 4.208, 19.511], [8.98, 4.788, 15.24], [0.628, 3.915, 19.954], [0.637, 5.833, 16.597], [9.44, 4.31, 23.306], [5.177, 0.674, 14.954], [6.031, 5.445, 19.566], [2.436, 0.313, 21.721], [9.297, 0.095, 19.68], [2.962, 6.342, 17.719], [7.716, 2.686, 18.07], [2.439, 4.309, 23.306], [2.584, 0.046, 19.644], [5.941, 2.841, 21.911], [4.147, 8.067, 18.16], [4.19, 5.601, 23.672], [0.687, 1.723, 22.204], [4.203, 8.409, 23.733], [7.682, 8.138, 18.472], [0.873, 6.636, 19.837], [5.942, 4.311, 23.3], [7.697, 8.41, 23.731], [5.948, 8.093, 21.91], [2.55, 4.881, 16.229], [6.55, 4.059, 17.171], [9.44, 5.57, 21.725], [2.475, 5.442, 19.595], [7.923, 1.692, 12.917], [9.45, 9.562, 23.302], [9.451, 8.091, 21.918], [3.058, 5.869, 14.68], [6.01, 6.755, 17.974], [7.713, 1.52, 19.907], [0.702, 8.406, 23.738], [7.576, 4.179, 19.552], [4.064, 2.712, 18.255], [9.374, 0.241, 16.076], [7.692, 1.726, 22.2], [5.95, 9.559, 23.301], [7.631, 6.785, 20.105], [5.891, 9.297, 17.988], [5.944, 0.317, 21.719], [7.688, 5.602, 23.678], [7.697, 6.976, 22.205], [4.194, 0.35, 23.674], [2.438, 2.838, 21.921], [9.446, 0.316, 21.715], [2.433, 5.565, 21.723], [0.697, 1.121, 20.04], [2.263, 8.958, 18.504], [4.148, 6.727, 20.028], [9.634, 1.276, 17.998], [0.691, 5.598, 23.683], [2.448, 9.559, 23.306], [3.969, 3.342, 16.328], [9.439, 2.844, 21.913], [5.82, 1.644, 18.034], [7.535, 9.543, 19.959], [7.123, 5.693, 12.539], [0.572, 7.889, 17.563], [9.742, 8.83, 19.016], [4.154, 1.473, 20.057], [9.446, 5.417, 19.491], [10.491, 3.418, 13.305], [2.661, 0.479, 15.112], [4.098, 7.628, 14.206], [4.028, 8.566, 16.179], [8.786, 6.648, 17.609], [0.419, 9.596, 16.292], [6.249, 9.53, 15.724], [5.923, 2.569, 15.428], [7.15, 5.855, 15.99], [4.287, 9.459, 19.814], [8.687, 7.772, 12.375]]}, "notes_on_the_results": {"known_limit": "Where our DFT code holds a lanthanide's 4f shell in the core, it uses pslibrary's PAW files with an added f projector. That projector was set by agreement with VASP, so a repeat in VASP isn't wholly independent. "}, "run_times": ["melt and quench of 2 cells with the learned potential PET-MAD, 64 runs (162 atoms): 2,609 to 7,715 s each on 4 vCPUs (AMD EPYC, Intel Xeon).", "r²SCAN relaxation in our DFT code, 124 runs (162 atoms): 99 to 851 s each on 16 vCPUs (AMD EPYC, Intel Xeon).", "HSE06 single point in our DFT code, 4 runs (162 atoms): 441 to 795 s each on 16 vCPUs (AMD EPYC, Intel Xeon)."]}